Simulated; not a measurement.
{"formula": "Tl2NpCl4F2", "space_group": "C2/m", "property": "refractive index and optical absorption", "method": {"name": "r²SCAN+rVV10 by independent particles, moved to HSE06's gap, without excitons, local fields, phonons or spin–orbit coupling", "program": "dft", "known_error": "We have no test on magnets, and in our tests on 54 other crystals with direct gaps over 1.2 eV, it missed the refractive index measured below the gap by 3% on average."}, "notes": ["In a magnet one shift for all transitions is crude, and those within an ion's own shell, which colour many such crystals, are missing. With Tl and Np, spin–orbit coupling could lower the edge by anything from almost nothing to about 1.2 eV, and no value from this spectrum is corrected for that. If p, d or f levels of Tl and Np form a band edge, spin–orbit coupling mixes them, which can brighten a weak or forbidden transition, though not one that parity forbids, and can shrink the spread between polarisations. r²SCAN+rVV10 misplaces the f levels of Np, so the transitions from or to them are unreliable.", "Spin–orbit coupling, which is left out, splits a partly filled f shell, and may change the gap and this spectrum markedly.", "The onsets share the error of HSE06's gap. We have no test on such magnets, and in our tests on four magnetic dioxides of actinides HSE06 missed the measured gap by 0.3 eV on average.", "Coordinates of k are in the reciprocal axes of the conventional cell.", "The remaining notes are on the crystal's structure and ground state.", "A partly filled 5f shell has several states in r²SCAN, and a calculation can end in one that is up to 0.1 eV per atom above the lowest, with another gap and another ranking of the magnetic orders.", "The ground state's moments on neptunium are the spins alone, without the orbital moments that spin–orbit coupling brings. The real moments on neptunium, and their order, may be quite different, or they may vanish.", "r²SCAN puts the filled 5f levels of neptunium too high and the empty ones too low, so the real gap may be much wider than r²SCAN's, as it was by 1.5 to 2 eV in our tests of three dioxides.", "With spin–orbit coupling a gap in r²SCAN+rVV10 is usually too narrow, so it needn't be nearer the real one than the gap without.", "r²SCAN+rVV10 can choose the wrong magnetic order, or give one to a crystal that really has none."], "caution": "The crystal's structure or ground state is in some doubt; see the notes after the results.", "structure": {"cell": {"a": 11.213, "b": 7.406, "c": 5.5, "beta": 99.08}, "sites": [["Tl", "4i", 0.3343, 0, 0.685], ["Np", "2a", 0, 0, 0], ["Cl", "8j", 0.1098, 0.2578, 0.7862], ["F", "4i", 0.1441, 0, 0.2915]], "relaxed_in": "r²SCAN+rVV10", "starting_structure": "a calculated one from the Alexandria database"}, "values": {"refractive_index_at_long_wavelengths": 1.88, "electronic_permittivity": 3.53, "refractive_index_at_589_nm": 1.92, "refractive_index_at_589_nm_by_polarisation": {"at 46° from c": 1.85, "along b": 1.94, "at 37° from a": 1.95}, "birefringence_at_long_wavelengths": 0.092, "birefringence_at_589_nm": 0.102, "abbe_number": 34, "onset_of_direct_absorption_at_1_per_μm_eV": 3.65, "onset_above_band_gap_eV": 0.11, "onset_of_direct_absorption_at_10_per_μm_eV": 5.24, "direct_absorption_at_589_nm_per_μm": 0, "efficiency_of_an_ideal_solar_cell_0.5_μm_thick_by_direct_absorption_percent": 0.5}, "ground_state": {"method": "r²SCAN+rVV10", "program": "dft", "energy_above_hull_meV_per_atom": 30, "magnetic_order": "ferromagnetic", "kind_of_order_is_decided_in_this_method": false}, "notes_on_the_results": {"notes": ["Every transition is moved up by 1.75 eV, which makes the least direct gap 3.54 eV, as in HSE06. That is also its band gap.", "The transition across r²SCAN+rVV10's least direct gap, at the zone-boundary point k = (0.5, 0.5, −0.5), is forbidden or nearly so: its Kane energy 2|p|²/m is under 0.01 eV. No transition at that point up to 3.0 eV higher has a mean Kane energy of 1 eV.", "Some polarisation reaches 1 per μm at 3.61 eV, and each has done so by 4.07 eV. But they don't all reach it at once until 4.79 eV.", "Up to 11 eV, the mean ε₂, smoothed by 0.1 eV, has peaks of 0.73 at 5.3 eV and 6.3 at 8.3 eV.", "The remaining notes are on the crystal's structure and ground state.", "The magnetic order is undecided, since the lowest states are too close to rank with confidence.", "The gap depends on the order: in r²SCAN+rVV10 and on the same k-points, another state, with opposed spins and no net moment, has a gap that is 0.08 eV wider."]}, "run_times": {"this_property": ["HSE06 single point with band energies, 2 runs (9 atoms, 36 k-points, bands at 5 k-points, spin-polarised): 3.4 to 3.6 min each on 16 vCPUs.", "PBEsol+U single point, 3 runs (9 atoms, 12 k-points, spin-polarised): 11 to 42 s each on 4 vCPUs (Intel Xeon), summing to 86 s.", "PBEsol+U search for the lowest filling of the orbitals (9 atoms, 12 k-points, spin-polarised, light settings): 1.8 min on 4 vCPUs (Intel Xeon).", "r²SCAN+rVV10 single point with independent-particle optics, 2 runs (9 atoms, 256 k-points, spin-polarised): 2.2 min (1 k-point for the optics, 29 empty bands) and 7.7 min (54 empty bands, k·p interpolation between the k-points) on 16 vCPUs (Intel Xeon).", "Together these used 4.7 vCPU-hours."]}}